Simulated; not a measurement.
{"case": "B in place of Si at the interface of Ag(111) on Si(111)", "method": "The results below are calculated by density functional theory, and not measured. Each follows the name of its functional. The learned potential PET-MAD relaxed 227 starting structures. From its lowest and displacements of the best, r²SCAN in our DFT code (PAW, 500 eV, Gaussian smearing of 0.1 eV) relaxed 23 to 0.02 eV/Å on a shifted 3×3 k-mesh, and gave the listed sites' values on 6×6. The slab has a dipole correction. Its two ends are held, at the distance that PET-MAD's relaxation or else the clean cell gave, unless r²SCAN's stress across it was over 0.3 GPa and so reset that. HSE06, also in our DFT code, ran on the whole cell at r²SCAN's structures. Its value is its difference from r²SCAN on 4×4, added to r²SCAN's. Taking that on 3×3 instead moves the energies and shifts that are given by up to 0.02 eV. For 4 of HSE06's sites our DFT code warned that a state with a gap or unpaired electrons might lie lower, which wasn't pursued. Band edges are the bulk crystal's in the same functional, placed in the cell by the potential at its atoms. For the lower density, only each region's lowest site, and any undistorted rival of a distorted one, were relaxed again by r²SCAN in a wider cell, with spin where they had it and values on 3×3. The meshes leave a change of under about 0.03 eV between the densities unresolved. A site has spin only where a moment is given. Nothing has spin–orbit coupling.", "check_against_measurements": "This method failed its check against measurements: r²SCAN missed 14 segregation and partition energies at silicides and germanides by 0.46 eV (root mean square), against 0.28 eV for guessing zero, though nearly all of those rest on one study each and about half weren't at equilibrium. Its shifts at the lowest site missed 22 measured changes in the effective barrier, mostly at unknown densities of dopant, by 0.26 eV, against 0.29 eV for guessing no change, and had the right sign for only 11 of the 15 that were 0.1 eV or more. No measurement tested the segregation energy from the semiconductor's interior, which site is lowest, the barriers themselves, or any value in HSE06 or at the lower density.", "numerical_checks": "In 24 cases at contacts, r²SCAN single points in VASP came within 0.08 eV of our DFT code's for one segregation energy each and any shift, and a finer k-mesh moved those by up to 0.04 eV. A longer search found no lower site for that energy but for a form of Se in Si that only a dense sheet can take. A slab thinner by a fifth moved four dopants' energies at one contact by up to 0.07 eV from the semiconductor's interior and 0.13 eV from the metal's.", "limits": "This is one ordered interface at 0 K, with one dopant atom in each cell. It has no steps, dislocations, vacancies, clusters or second phases, which can dominate a real sample, and nothing tests whether so much of the dopant would dissolve.", "interface": "Calculated figures here are r²SCAN's, unless another method is named. Ag (fcc, space group Fm-3m, with a = 4.11 Å before straining) is laid with its (111) face on Si(111), and its [−1 1 0] direction along the semiconductor's [2 1 −3]. The semiconductor has r²SCAN's own lattice, and the contact is strained to fit it, by +0.2% both along that direction and across it. This orientation was picked because it fits a small cell, and needn't be the one in which a real film grows. The Si ends in a plane of 4 Si. The next plane has 7 Ag, and the one over it 7 Ag. The bonds from the semiconductor to the contact, up to 1.2 times the sum of the covalent radii, are 7 Si–Ag of 2.46 to 2.68 Å. The slab has 29 Å of the semiconductor under 14 Å of the contact. The contact's far face is held on the strained crystal's sites, and is bare. Hydrogen closes every bond of the semiconductor's far face. In r²SCAN the Fermi level lies in or close to the valence band, so carriers bend the bands, by 0.04 eV between a depth of 8 Å and where the barrier is read. The learned potential PET-MAD searched over where the contact begins and how the two lie, with single atoms of Ag added or removed, and r²SCAN relaxed 4 of its lowest structures. The lowest of those was taken. Short anneals with that potential then found no lower arrangement of the same atoms. The search may have missed a lower structure, and kept only abrupt ones, so any mixing or further reaction of the two crystals is left out. The structure wasn't compared with a measured one.", "definitions": "The segregation energy is that of the cell with B on the lowest site found at the interface, less that with it on the lowest found in one side's interior, both in place of Si. It is negative where the dopant prefers the interface, which reaches from about 4.5 Å under the boundary to 4.7 Å over it. The boundary is the height at which Si, below, meets Ag. The energies in sites count from that lowest site at the interface. Every cell is neutral and has one dopant, so in an interior too the dopants form a sheet. Its carriers can pass to the other side, 1 to 2 nm away, so that reference isn't a bulk crystal's at a set Fermi level. The shift is the doped cell's barrier for electrons less the clean cell's, from the electrostatic potential at the deep atoms of each side, so that it includes any band bending in the first 1 to 2 nm. The barrier for holes changes by as much the other way. A barrier lies between the Fermi level and a band edge of bulk Si, and is negative where the Fermi level is in that band. B was also tried in place of Ag or as an interstitial, with DFT only where the potential put that near the lowest. Sites that replace different atoms are compared at the chemical potentials that the crystals Si and Ag set.", "warnings": ["Some of these results are doubtful; see the notes after them."], "dopant_density_in_1e14_per_cm2": 1.95, "segregation_energy_eV": {"from the interior of Si": {"r2SCAN": -0.25, "HSE06": -0.45}}, "electron_barrier_shift_eV": {"r2SCAN": -0.08, "HSE06": -0.1}, "lowest_site_at_the_interface": {"relaxed_in": "r2SCAN", "place": "the second atomic layer of Si", "sort": "in place of Si", "height_over_the_boundary_A": -2.0, "neighbours": "4 Si at 2.09 to 2.12 Å and 1 Ag at 2.76 Å", "replaces_atom": 83}, "barriers_eV": {"r2SCAN": {"clean": {"for electrons": 0.64, "for holes": 0.14}, "doped": {"for electrons": 0.56, "for holes": 0.22}}, "HSE06": {"clean": {"for electrons": 0.91, "for holes": 0.24}, "doped": {"for electrons": 0.81, "for holes": 0.34}}}, "at_a_lower_density_in_r2SCAN": {"dopant_density_in_1e14_per_cm2": 0.65, "segregation_energy_eV": {"from the interior of Si": -0.12}, "electron_barrier_shift_eV": -0.02, "neighbours_at_the_interface": "4 Si at 2.07 to 2.09 Å"}, "over_all_sorts_of_site_in_r2SCAN": {"lowest_sort": {"at the interface": "in place of Si", "inside Si": "in place of Si", "inside Ag": "as an interstitial"}, "segregation_energy_eV": {"from the interior of Si": -0.25, "from the interior of Ag": -1.57}, "electron_barrier_shift_eV": -0.08}, "sites": [{"relaxed_in": "r2SCAN", "place": "the interior of Si", "sort": "in place of Si", "height_over_the_boundary_A": -14.6, "neighbours": "4 Si at 2.07 to 2.13 Å", "replaces_atom": 36, "counts_as_the_interface": false, "energy_eV": {"r2SCAN": 0.25, "HSE06": 0.45}, "raises_the_upper_ends_levels_against_the_lowers_by_eV": {"r2SCAN": -0.18}}, {"relaxed_in": "r2SCAN", "place": "the sixth atomic layer of Si", "sort": "in place of Si", "height_over_the_boundary_A": -8.3, "neighbours": "4 Si at 2.07 to 2.12 Å", "replaces_atom": 49, "counts_as_the_interface": false, "energy_eV": {"r2SCAN": 0.16}}, {"relaxed_in": "r2SCAN", "place": "the third atomic layer of Si", "sort": "in place of Si", "height_over_the_boundary_A": -4.3, "neighbours": "4 Si at 2.07 to 2.11 Å", "replaces_atom": 82, "counts_as_the_interface": true, "energy_eV": {"r2SCAN": 0.04, "HSE06": 0.12}, "electron_barrier_shift_eV": {"r2SCAN": 0.03, "HSE06": 0.07}}, {"relaxed_in": "r2SCAN", "place": "the second atomic layer of Si", "sort": "in place of Si", "height_over_the_boundary_A": -2.0, "neighbours": "4 Si at 2.09 to 2.12 Å and 1 Ag at 2.80 Å", "replaces_atom": 79, "counts_as_the_interface": true, "energy_eV": {"r2SCAN": 0.02, "HSE06": 0.03}, "electron_barrier_shift_eV": {"r2SCAN": -0.08, "HSE06": -0.1}}, {"relaxed_in": "r2SCAN", "place": "the second atomic layer of Si", "sort": "in place of Si", "height_over_the_boundary_A": -2.0, "neighbours": "4 Si at 2.09 to 2.12 Å and 1 Ag at 2.76 Å", "replaces_atom": 83, "counts_as_the_interface": true, "energy_eV": {"r2SCAN": 0.0, "HSE06": 0.0}, "electron_barrier_shift_eV": {"r2SCAN": -0.08, "HSE06": -0.1}}, {"relaxed_in": "r2SCAN", "place": "the second atomic layer of Si", "sort": "in place of Si", "height_over_the_boundary_A": -2.0, "neighbours": "4 Si at 2.09 to 2.12 Å", "replaces_atom": 71, "counts_as_the_interface": true, "energy_eV": {"r2SCAN": 0.1}, "electron_barrier_shift_eV": {"r2SCAN": -0.06}}, {"relaxed_in": "r2SCAN", "place": "the first atomic layer of Si", "sort": "in place of Si", "height_over_the_boundary_A": -1.4, "neighbours": "3 Si at 2.08 Å and 1 Ag at 2.36 Å", "replaces_atom": 76, "counts_as_the_interface": true, "energy_eV": {"r2SCAN": 0.17}, "electron_barrier_shift_eV": {"r2SCAN": -0.12}}, {"relaxed_in": "r2SCAN", "place": "the interior of Ag", "sort": "as an interstitial", "height_over_the_boundary_A": 7.1, "neighbours": "6 Ag at 2.17 to 2.20 Å", "counts_as_the_interface": false, "energy_eV": {"r2SCAN": 1.58}}, {"relaxed_in": "r2SCAN", "place": "the interior of Ag", "sort": "as an interstitial", "height_over_the_boundary_A": 9.4, "neighbours": "6 Ag at 2.18 to 2.20 Å", "counts_as_the_interface": false, "energy_eV": {"r2SCAN": 1.57}}], "change_in_an_electrons_potential_energy": {"about": "In r²SCAN, with the dopant on that lowest site: the median over the other atoms in slices of 4 Å, against the deep atoms of Si.", "height_over_the_boundary_A": [-30, -27, -22, -17, -14, -10, -6, -2, 2, 6, 9, 14], "eV": [0.0, 0.0, 0.0, 0.0, 0.0, 0.02, 0.08, -0.02, 0.05, 0.08, 0.08, 0.08]}, "structures": {"about": "Cartesian positions in Å, both relaxed in r²SCAN. The doped one has the lowest site at the interface, and began from PET-MAD's relaxed structure. Atoms count from 1.", "cell": [[7.6993, 0.0, 0.0], [-3.8496, 6.6678, 0.0], [0.0, 0.0, 60.0316]], "boundary_z": 38.22, "held_atoms": [1, 2, 8, 9, 15, 16, 22, 23, 29, 30, 31, 32, 109, 113, 117, 121, 125, 129, 133], "clean": ["Si -1.915 3.324 7.995", "Si 0.009 4.435 8.755", "Si 0.009 4.437 11.108", "Si 1.933 5.549 11.894", "Si 1.932 5.551 14.250", "Si -3.843 6.662 15.036", "Si -3.843 6.664 17.392", "Si -3.840 6.658 7.995", "Si 1.934 1.101 8.755", "Si 1.934 1.103 11.108", "Si 3.858 2.215 11.894", "Si 3.857 2.217 14.250", "Si -1.918 3.329 15.035", "Si -1.919 3.330 17.392", "Si 1.934 3.324 7.995", "Si 3.859 4.435 8.755", "Si 3.859 4.437 11.108", "Si -1.916 5.549 11.894", "Si -1.917 5.551 14.250", "Si 0.007 6.663 15.035", "Si 0.006 6.664 17.392", "Si 0.010 6.658 7.995", "Si 5.784 1.101 8.755", "Si 5.783 1.103 11.108", "Si 0.008 2.215 11.894", "Si 0.008 2.217 14.250", "Si 1.932 3.329 15.035", "Si 1.931 3.330 17.392", "H -1.915 3.324 6.500", "H -3.840 6.658 6.500", "H 1.934 3.324 6.500", "H 0.009 6.658 6.500", "Si 1.931 1.108 18.177", "Si 1.930 1.110 20.534", "Si 3.854 2.222 21.320", "Si 3.853 2.224 23.677", "Si -1.922 3.336 24.462", "Si -1.923 3.337 26.819", "Si 0.001 4.449 27.607", "Si -0.001 4.452 29.965", "Si 1.927 5.562 30.749", "Si 0.006 4.442 18.176", "Si 0.005 4.444 20.533", "Si 1.929 5.556 21.319", "Si 1.927 5.558 23.675", "Si -3.847 6.670 24.459", "Si -3.848 6.671 26.814", "Si 1.924 1.116 27.602", "Si 1.921 1.120 29.959", "Si 3.849 2.230 30.734", "Si 5.780 1.108 18.177", "Si 5.779 1.110 20.534", "Si 0.004 2.222 21.319", "Si 0.003 2.225 23.675", "Si 1.927 3.336 24.462", "Si 1.926 3.339 26.819", "Si 3.852 4.451 27.602", "Si 3.852 4.455 29.959", "Si -1.925 5.568 30.750", "Si 3.855 4.442 18.177", "Si 3.854 4.444 20.534", "Si -1.920 5.556 21.319", "Si -1.922 5.557 23.675", "Si 0.002 6.669 24.462", "Si 0.000 6.671 26.819", "Si 5.776 1.114 27.602", "Si 5.774 1.115 29.958", "Si -0.005 2.229 30.749", "Si 1.925 5.559 33.109", "Si -0.005 0.009 33.897", "Si -0.013 0.021 36.270", "Si 1.930 1.106 37.077", "Si 3.845 2.232 33.087", "Si -1.943 3.350 33.884", "Si -1.956 3.375 36.251", "Si -0.011 4.467 37.017", "Si -1.926 5.574 33.111", "Si 3.857 0.017 33.883", "Si 3.863 0.029 36.250", "Si 5.776 1.165 37.079", "Si -0.014 2.231 33.110", "Si 1.921 3.329 33.880", "Si 1.904 3.327 36.244", "Si 3.799 4.464 37.074", "Ag 4.427 0.705 39.308", "Ag 5.481 2.011 41.710", "Ag -1.100 3.252 44.091", "Ag -0.614 1.641 39.350", "Ag 0.543 2.901 41.732", "Ag 1.641 4.208 44.094", "Ag 4.916 3.604 39.313", "Ag -1.683 4.846 41.733", "Ag -0.564 6.104 44.093", "Ag 2.762 5.418 39.343", "Ag -0.016 0.070 41.738", "Ag 1.103 1.340 44.098", "Ag 2.156 2.571 39.295", "Ag 3.257 3.866 41.704", "Ag 4.379 5.150 44.101", "Ag -0.016 4.507 39.480", "Ag 1.101 5.802 41.734", "Ag 6.042 0.404 44.100", "Ag -2.186 6.464 39.361", "Ag 2.770 1.017 41.707", "Ag 3.848 2.300 44.085", "Ag 0.003 4.527 46.457", "Ag 1.103 5.784 48.823", "Ag 6.060 0.388 51.181", "Ag -0.531 1.673 53.532", "Ag 2.749 5.483 46.462", "Ag 0.002 0.071 48.822", "Ag 1.104 1.348 51.182", "Ag 2.219 2.625 53.532", "Ag 4.395 0.718 46.462", "Ag 5.506 1.974 48.826", "Ag -1.091 3.251 51.180", "Ag 0.019 4.530 53.532", "Ag 2.203 2.622 46.462", "Ag 3.310 3.883 48.824", "Ag 4.417 5.159 51.182", "Ag -2.181 6.435 53.532", "Ag -2.196 6.423 46.461", "Ag 2.751 1.024 48.826", "Ag 3.861 2.298 51.180", "Ag 4.969 3.578 53.532", "Ag -0.540 1.668 46.462", "Ag 0.559 2.931 48.825", "Ag 1.664 4.202 51.183", "Ag 2.769 5.483 53.532", "Ag 4.953 3.564 46.459", "Ag -1.644 4.833 48.823", "Ag -0.538 6.114 51.182", "Ag 4.419 0.720 53.532"], "doped": ["Si -1.915 3.324 8.196", "Si 0.009 4.435 8.955", "Si 0.016 4.417 11.311", "Si 1.941 5.527 12.099", "Si 1.946 5.512 14.457", "Si -3.828 6.622 15.244", "Si -3.823 6.607 17.602", "Si -3.840 6.658 8.196", "Si 1.934 1.101 8.955", "Si 1.941 1.083 11.311", "Si 3.866 2.193 12.099", "Si 3.871 2.178 14.457", "Si -1.903 3.288 15.244", "Si -1.898 3.274 17.602", "Si 1.934 3.324 8.196", "Si 3.859 4.435 8.955", "Si 3.866 4.417 11.311", "Si -1.908 5.527 12.099", "Si -1.903 5.512 14.456", "Si 0.022 6.622 15.243", "Si 0.026 6.607 17.602", "Si 0.010 6.658 8.196", "Si 5.784 1.101 8.955", "Si 5.791 1.083 11.311", "Si 0.016 2.193 12.099", "Si 0.021 2.178 14.457", "Si 1.947 3.288 15.245", "Si 1.951 3.273 17.604", "H -1.915 3.324 6.701", "H -3.840 6.658 6.701", "H 1.934 3.324 6.701", "H 0.009 6.658 6.701", "Si 1.952 1.048 18.390", "Si 1.957 1.033 20.749", "Si 3.883 2.143 21.534", "Si 3.888 2.128 23.892", "Si -1.887 3.235 24.683", "Si -1.881 3.217 27.043", "Si 0.044 4.331 27.819", "Si 0.052 4.315 30.175", "Si 1.977 5.407 30.979", "Si 0.026 4.383 18.390", "Si 0.031 4.368 20.749", "Si 1.957 5.478 21.534", "Si 1.962 5.464 23.892", "Si -3.815 6.574 24.682", "Si -3.811 6.559 27.042", "Si 1.966 1.001 27.818", "Si 1.972 0.988 30.175", "Si 3.886 2.101 30.974", "Si 5.801 1.049 18.388", "Si 5.806 1.034 20.746", "Si 0.032 2.143 21.533", "Si 0.037 2.128 23.891", "Si 1.962 3.238 24.674", "Si 1.968 3.223 27.030", "Si 3.892 4.332 27.816", "Si 3.899 4.316 30.171", "Si -1.875 5.429 30.945", "Si 3.877 4.383 18.390", "Si 3.882 4.368 20.749", "Si -1.892 5.477 21.540", "Si -1.888 5.462 23.901", "Si 0.039 6.574 24.684", "Si 0.046 6.559 27.044", "Si 5.818 0.997 27.850", "Si 5.824 0.980 30.221", "Si 0.059 2.101 30.982", "Si 1.985 5.351 33.342", "Si 0.046 -0.148 34.053", "Si 0.062 -0.170 36.422", "Si 1.999 1.129 37.015", "Si 3.868 2.095 33.335", "Si -1.879 3.184 34.058", "Si -1.871 3.207 36.428", "Si 0.249 4.170 37.007", "Si -1.866 5.414 33.302", "Si 3.925 -0.146 34.048", "Si 3.916 -0.171 36.413", "Si 5.840 0.972 37.164", "Si 0.084 2.095 33.347", "Si 1.980 3.167 34.288", "B 1.981 3.153 36.375", "Si 3.693 4.189 37.035", "Ag 4.329 0.912 39.336", "Ag 5.422 2.201 41.733", "Ag -1.149 3.420 44.075", "Ag -0.674 1.872 39.377", "Ag 0.492 3.091 41.703", "Ag 1.592 4.363 44.067", "Ag 4.836 3.824 39.344", "Ag -1.732 5.044 41.705", "Ag -0.619 6.272 44.074", "Ag 2.698 5.687 39.284", "Ag -0.078 0.254 41.733", "Ag 1.047 1.502 44.080", "Ag 2.097 2.858 39.121", "Ag 3.189 4.081 41.663", "Ag 4.332 5.304 44.076", "Ag -0.083 4.699 39.444", "Ag 1.025 5.999 41.730", "Ag 5.987 0.561 44.101", "Ag -2.245 6.719 39.370", "Ag 2.693 1.243 41.686", "Ag 3.789 2.463 44.070", "Ag -0.034 4.653 46.440", "Ag 1.081 5.864 48.815", "Ag 6.051 0.429 51.179", "Ag -0.531 1.673 53.532", "Ag 2.713 5.596 46.446", "Ag -0.023 0.149 48.812", "Ag 1.096 1.388 51.178", "Ag 2.219 2.625 53.532", "Ag 4.356 0.840 46.451", "Ag 5.482 2.053 48.817", "Ag -1.102 3.291 51.178", "Ag 0.019 4.530 53.532", "Ag 2.161 2.743 46.450", "Ag 3.288 3.959 48.817", "Ag 4.406 5.200 51.178", "Ag -2.181 6.435 53.532", "Ag -2.239 6.547 46.445", "Ag 2.729 1.101 48.820", "Ag 3.852 2.337 51.178", "Ag 4.969 3.578 53.532", "Ag -0.579 1.789 46.449", "Ag 0.536 3.011 48.818", "Ag 1.657 4.241 51.180", "Ag 2.769 5.483 53.532", "Ag 4.916 3.685 46.442", "Ag -1.665 4.912 48.814", "Ag -0.546 6.152 51.179", "Ag 4.419 0.720 53.532"]}, "notes_on_the_results": {"warnings": ["In r²SCAN a site in the third atomic layer of Si is only 0.04 eV over the interface's lowest and gives a shift of +0.03 eV, so the shift hangs on which is taken."]}, "run_times": ["r²SCAN relaxation in our DFT code, 28 runs (133 to 134 atoms): 148 to 411 s each on 16 vCPUs (AMD EPYC).", "search of the dopant's sites with the learned potential PET-MAD (133 atoms): 422 s on 16 vCPUs (AMD EPYC).", "r²SCAN single point in our DFT code, 25 runs (1 to 134 atoms): 3 to 546 s each on 16 vCPUs (AMD EPYC).", "run in our DFT code that needed a larger machine, 5 runs (133 atoms): 386 to 433 s each on 32 vCPUs (AMD EPYC).", "HSE06 single point in our DFT code, 5 runs (133 atoms): 262 to 463 s each on 60 vCPUs (AMD EPYC, Intel Xeon).", "HSE06 single point in our DFT code, 5 runs (133 atoms): 252 to 320 s each on 32 vCPUs (AMD EPYC).", "r²SCAN relaxation in our DFT code, 3 runs (399 atoms): 496 to 825 s each on 32 vCPUs (AMD EPYC).", "r²SCAN single point in our DFT code, 3 runs (399 atoms): 264 to 880 s each on 32 vCPUs (AMD EPYC).", "r²SCAN band edges of a bulk crystal in our DFT code, 2 runs (2 atoms): 5 s each on 16 vCPUs (AMD EPYC).", "HSE06 band edges of a bulk crystal in our DFT code (2 atoms): 7 s on 16 vCPUs (AMD EPYC)."]}